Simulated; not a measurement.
{"reaction": "In(hmds)3 → In(hmds)2 + hmds", "what": "Loss of hmds from tris(bis(trimethylsilyl)amido)indium as a radical, in the gas", "ligands": {"hmds": "bis(trimethylsilyl)amido"}, "about": "Each species is calculated as one uncharged molecule in vacuum, in its lowest form found, whatever its form in a real solid, liquid or vapour. Molecules are chosen to fill series, and some have never been made.", "series": ["Loss of hmds from M(hmds)3 as a radical, in the gas", "Loss of X from InX3 as a radical, in the gas", "Loss of hmds from In(hmds)Z2 as a radical, in the gas"], "method": {"program": "The DFT code, in Gaussian basis sets, with all electrons and scalar relativity (X2C).", "structures": "Shapes, conformers and spins were searched with the learned potential OrbMol-v2. The lowest few of each spin were then relaxed in PBE0-D3(BJ), which also gave the harmonic vibrations. That used x2c-TZVPPall on C and H, and the energies' basis on other atoms.", "energies": "Single points on those structures, each with a search for lower electronic states, in x2c-TZVPPall (quadruple zeta from K on) with added diffuse functions, and with no counterpoise correction. Open shells are unrestricted, and so is a singlet where that lowers it. Each species has the spin that is lowest in ωB97M-V, which is the main method. ωB97M(2) is a double hybrid.", "thermal_terms": "An ideal gas at 1 bar, of rigid rotors with PBE0-D3(BJ)'s unscaled harmonic vibrations. The entropy of modes under about 100 cm⁻¹ is damped by Grimme's formula. Only one conformer counts, so entropies and free energies of floppy molecules are rough. All the methods share these terms, and the spin–orbit shift.", "charges_and_bond_orders": "Intrinsic charges and spin populations come from the DFT code's own form of intrinsic atomic orbitals, and bond orders are Wiberg–Mayer indices in similar orbitals.", "spin_orbit_coupling": "Its shift is that of self-consistent two-component PBE0, in a triple-zeta basis with spin–orbit core potentials on heavy atoms. A light degenerate radical has its first-order lowering instead, and a free F, Cl or Br atom has its hydride's shift plus that lowering (an atom's from the DFT code's built-in PBE atom)."}, "check_against_measurements": "This reaction counts as unchecked, as the check had too few cases like it. On 36 measured main-group bond enthalpies (nearly all to H, halogens or alkyls, and none of them to Ga or In), ωB97M-V is off by a mean of 10 kJ/mol (3.1%), and passes the marks that were set beforehand.", "check_of_the_search": "Of 139 random reactions that were searched again, with 2.5 times the effort and other random starts, 0 of 263 species and 2 of 32 saddles came out over 4 kJ/mol lower. The largest fall in a barrier was 41 kJ/mol (13%). The reaction enthalpies moved by a mean of 0.1 kJ/mol (0.04%). That leaves out 1 whose repeat hadn't ended.", "products_less_reactants": {"enthalpy_at_298_K_kJ_per_mol": {"ωB97M-V": 357.4, "PBE0-D3(BJ)": 339.0, "r²SCAN-D4": 314.0, "ωB97M(2)": 352.7}, "agreement": "The 4 values agree on its sign. They span 43 kJ/mol, or 12% of ωB97M-V's.", "its_parts_kJ_per_mol": {"ωB97M-V electronic energy": 368.2, "spin–orbit shift": 0.0, "PBE0-D3(BJ) zero-point energy": -13.9, "heating to 298 K": 3.0}, "PBE0-D3(BJ)_entropy_at_298_K_J_per_mol_K": 273, "ωB97M-V_Gibbs_energy_at_1_bar_kJ_per_mol": {"298 K": 276, "500 K": 220, "700 K": 165}, "D3(BJ)_dispersion's_part_of_PBE0's_value_kJ_per_mol": 75.7}, "the_broken_bond_in_PBE0-D3(BJ)": {"ligand": "hmds", "distances_Å": {"In–N": 2.057}, "bond_order": 0.79, "relaxed_force_constant_N_per_m": 237, "ligand's_intrinsic_charge_e": -0.37, "ligand's_Bader_charge_e": -0.56, "electronic_energy_to_part_the_unrelaxed_fragments_kJ_per_mol": 366, "their_relaxation_afterwards_kJ_per_mol": {"the rest": -6, "the ligand": -11}}, "ceilings_on_the_rate": {"method": "A rough ceiling, as no path was searched: the equilibrium constant, times the rate at which the two products would rejoin if every collision of hard spheres 5 Å across did so, and at most kT/h. A barrier to rejoining, a change of spin or the need to line up makes the real rate lower, perhaps by powers of ten. It's the forward rate alone, in the high-pressure limit, so a small molecule at a reactor's pressure can be far slower, and a surface far faster. The rates aren't checked against measurements, and an error of 10 kJ/mol changes one 8-fold at 300 °C. The methods share their entropies, whose error can be tenfold too, and isn't in the spread.", "200 °C": {"log10_of_the_rate_per_s": {"ωB97M-V": -15.6, "PBE0-D3(BJ)": -13.5, "r²SCAN-D4": -10.8, "ωB97M(2)": -15.0}, "spread_across_methods_in_powers_of_ten": 4.8, "in_ωB97M-V": {"set_by": "the products' parting", "ΔH_kJ_per_mol": 356, "log10_of_the_prefactor_of_exp(−ΔH/RT)_per_s": 23.7}}, "300 °C": {"log10_of_the_rate_per_s": {"ωB97M-V": -8.7, "PBE0-D3(BJ)": -7.0, "r²SCAN-D4": -4.8, "ωB97M(2)": -8.3}, "spread_across_methods_in_powers_of_ten": 4.0, "in_ωB97M-V": {"set_by": "the products' parting", "ΔH_kJ_per_mol": 355, "log10_of_the_prefactor_of_exp(−ΔH/RT)_per_s": 23.6}}, "400 °C": {"log10_of_the_rate_per_s": {"ωB97M-V": -3.9, "PBE0-D3(BJ)": -2.5, "r²SCAN-D4": -0.5, "ωB97M(2)": -3.5}, "spread_across_methods_in_powers_of_ten": 3.4, "in_ωB97M-V": {"set_by": "the products' parting", "ΔH_kJ_per_mol": 353, "log10_of_the_prefactor_of_exp(−ΔH/RT)_per_s": 23.5}}}, "species": [{"species": "In(hmds)3", "name": "tris(bis(trimethylsilyl)amido)indium", "formula": "C18H54InN3Si6", "spin": "singlet", "starts_relaxed": {"by the learned potential": 48, "by DFT, until clearly higher": 1}, "in_PBE0-D3(BJ)": {"bonds_to_the_centre": [{"ligand": "hmds", "count": 3, "distances_Å": {"In–N": 2.057}, "bond_order": 0.79, "relaxed_force_constant_N_per_m": 237, "ligand's_intrinsic_charge_e": -0.37}], "angles_degrees": {"N–In–N": [120]}, "centre's_charge_e": {"intrinsic": 1.1, "Bader": 1.68}, "dipole_moment_D": 0.01, "highest_filled_level_eV": -6.74, "orbital_gap_eV": 5.91, "zero_point_energy_kJ_per_mol": 1804.4, "entropy_at_298_K_J_per_mol_K": 1119, "strongest_harmonic_infrared_bands_[cm⁻¹,km/mol]": [[859, 412], [881, 1624], [975, 1325], [1270, 451], [1282, 214]], "atoms_Å": "In 0.000 0.000 0.000; C -1.335 2.669 1.532; Si 0.228 3.188 0.632; C 1.506 3.734 1.892; C -0.194 4.683 -0.419; N 0.783 1.869 -0.348; Si 1.965 2.041 -1.605; C 1.278 2.896 -3.127; C 2.595 0.341 -2.092; C 3.438 3.045 -1.019; H -1.698 3.495 2.149; H -2.132 2.420 0.826; H -1.175 1.812 2.190; H 1.059 4.413 2.623; H 1.931 2.891 2.436; H 2.330 4.264 1.410; H -0.927 4.439 -1.190; H 0.689 5.097 -0.912; H -0.615 5.471 0.211; H 0.323 2.470 -3.439; H 1.119 3.959 -2.941; H 1.974 2.807 -3.965; H 1.802 -0.307 -2.471; H 3.347 0.437 -2.880; H 3.077 -0.158 -1.247; H 3.164 4.078 -0.797; H 3.885 2.614 -0.121; H 4.203 3.070 -1.799; C -3.152 -1.479 -3.169; Si -1.668 -0.404 -2.769; C -2.314 1.226 -2.098; C -0.761 -0.083 -4.380; N -0.656 -1.149 -1.574; Si -0.167 -2.811 -1.636; C 1.254 -3.078 -0.439; C -1.561 -3.988 -1.200; C 0.439 -3.277 -3.349; H -2.859 -2.417 -3.645; H -3.813 -0.954 -3.863; H -3.726 -1.721 -2.272; H -1.512 1.928 -1.860; H -2.917 1.071 -1.199; H -2.959 1.703 -2.840; H -1.358 0.556 -5.036; H 0.199 0.409 -4.218; H -0.568 -1.015 -4.913; H 1.576 -4.122 -0.474; H 2.119 -2.466 -0.711; H 0.980 -2.852 0.593; H -2.075 -3.693 -0.284; H -1.178 -5.002 -1.056; H -2.305 -4.026 -1.997; H 1.249 -2.623 -3.680; H -0.360 -3.227 -4.091; H 0.816 -4.303 -3.342; C 1.041 0.773 4.252; Si 1.255 -0.563 2.952; C 1.613 -2.167 3.855; C 2.758 -0.157 1.902; N -0.131 -0.717 1.922; Si -1.623 -1.442 2.428; C -1.506 -3.311 2.559; C -2.155 -0.799 4.108; C -2.970 -0.999 1.199; H 0.325 0.464 5.016; H 0.680 1.708 3.822; H 1.991 0.979 4.751; H 0.815 -2.428 4.553; H 1.738 -3.000 3.160; H 2.534 -2.068 4.435; H 2.964 -0.956 1.184; H 2.645 0.781 1.354; H 3.641 -0.062 2.540; H -2.499 -3.750 2.686; H -0.901 -3.606 3.418; H -1.055 -3.755 1.671; H -1.458 -1.091 4.897; H -3.134 -1.210 4.369; H -2.234 0.290 4.115; H -3.123 0.083 1.156; H -3.918 -1.446 1.511; H -2.752 -1.359 0.191"}}, {"species": "In(hmds)2", "name": "bis(bis(trimethylsilyl)amido)indium", "formula": "C12H36InN2Si4", "spin": "doublet", "⟨S²⟩_in_ωB97M-V": 0.755, "starts_relaxed": {"by the learned potential": 48, "by DFT, until clearly higher": 2}, "in_PBE0-D3(BJ)": {"bonds_to_the_centre": [{"ligand": "hmds", "count": 2, "distances_Å": {"In–N": 2.09}, "bond_order": 0.83, "relaxed_force_constant_N_per_m": 195, "ligand's_intrinsic_charge_e": -0.36}], "angles_degrees": {"N–In–N": [120]}, "centre's_charge_e": {"intrinsic": 0.72, "Bader": 1.09}, "centre's_intrinsic_spin_population": 0.65, "dipole_moment_D": 0.45, "highest_filled_level_eV": -5.54, "orbital_gap_eV": 2.59, "zero_point_energy_kJ_per_mol": 1198.1, "entropy_at_298_K_J_per_mol_K": 863, "strongest_harmonic_infrared_bands_[cm⁻¹,km/mol]": [[835, 206], [856, 216], [872, 810], [985, 844], [1270, 390]], "atoms_Å": "In 0.000 0.000 0.000; C -1.317 3.124 -2.954; Si 0.150 2.013 -2.592; C 1.231 2.845 -1.302; C 1.168 1.854 -4.160; N -0.369 0.469 -2.003; Si -0.947 -0.832 -2.986; C 0.447 -1.764 -3.822; C -2.131 -0.200 -4.296; C -1.887 -2.053 -1.909; H -0.985 4.122 -3.253; H -1.959 3.232 -2.078; H -1.926 2.718 -3.763; H 2.143 2.270 -1.119; H 1.538 3.832 -1.658; H 0.714 2.982 -0.350; H 1.495 2.841 -4.499; H 0.603 1.398 -4.975; H 2.059 1.245 -3.989; H 0.066 -2.603 -4.411; H 1.016 -1.115 -4.491; H 1.142 -2.164 -3.079; H -2.980 0.315 -3.840; H -2.520 -1.035 -4.884; H -1.650 0.494 -4.988; H -1.248 -2.519 -1.152; H -2.728 -1.575 -1.401; H -2.289 -2.863 -2.524; C -2.109 3.840 1.012; Si -2.135 2.021 1.467; C -3.171 1.100 0.201; C -2.988 1.842 3.129; N -0.533 1.363 1.492; Si 0.599 1.539 2.789; C 0.604 3.301 3.432; C 2.328 1.155 2.160; C 0.236 0.371 4.210; H -3.125 4.234 0.923; H -1.600 4.005 0.061; H -1.589 4.427 1.772; H -2.748 1.153 -0.804; H -3.282 0.046 0.472; H -4.175 1.530 0.162; H -4.000 2.251 3.078; H -2.459 2.373 3.923; H -3.063 0.792 3.419; H 1.351 3.408 4.224; H -0.362 3.591 3.850; H 0.853 4.006 2.636; H 3.058 1.298 2.961; H 2.428 0.119 1.822; H 2.610 1.815 1.336; H -0.747 0.564 4.644; H 0.250 -0.667 3.867; H 0.981 0.471 5.005"}}, {"species": "hmds", "name": "bis(trimethylsilyl)aminyl radical", "formula": "C6H18NSi2", "smiles": "C[Si](C)(C)[N][Si](C)(C)C", "spin": "doublet", "⟨S²⟩_in_ωB97M-V": 0.754}], "run_times": ["search over shapes, conformers and spins, with the learned potential OrbMol-v2, 3 runs (27 to 82 atoms): 36 to 1,440 s each on 4 vCPUs (AMD EPYC, Intel Xeon).", "PBE0-D3(BJ) relaxations and vibrations, in the DFT code (82 atoms): 87 s on one H200.", "single points in four functionals, with PBE0's charges and bond orders, in the DFT code (82 atoms): 76 s on one H200.", "PBE0-D3(BJ) relaxations and vibrations, in the DFT code (55 atoms): 3,015 s on 32 vCPUs (Intel Xeon).", "single points in four functionals, with PBE0's charges and bond orders, in the DFT code (55 atoms): 453 s on 32 vCPUs (Intel Xeon).", "PBE0-D3(BJ) relaxations and vibrations, in the DFT code (27 atoms): 251 s on 8 vCPUs (AMD EPYC).", "single points in four functionals, with PBE0's charges and bond orders, in the DFT code (27 atoms): 218 s on 8 vCPUs (AMD EPYC).", "PBE0 single points without and with spin–orbit coupling, in the DFT code (82 atoms): 46 s on 32 vCPUs (AMD EPYC).", "PBE0 single points without and with spin–orbit coupling, in the DFT code (55 atoms): 672 s on 16 vCPUs (AMD EPYC).", "PBE0 single points without and with spin–orbit coupling, in the DFT code (27 atoms): 136 s on 8 vCPUs (AMD EPYC).", "PBE0-D3(BJ) single points of the two unrelaxed fragments, in the DFT code (55 atoms): 35 s on 32 vCPUs (Intel Xeon)."]}